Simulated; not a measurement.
{"formula": "TaRhIrAl", "space_group": "I-4m2", "property": "plasma frequency and Fermi velocity", "method": {"name": "r²SCAN", "program": "The DFT code and BoltzTraP2 26.3.1", "known_error": "In our tests on 28 metals, its plasma frequencies missed the measured ones by 13% in the median and were mostly too high, most of all in the magnets Fe and FeSn, at 1.7 and 2.6 times the measured."}, "notes": ["BoltzTraP2 interpolated the bands from 851 irreducible k-points. The sums over the Fermi surface are at 300 K, without spin–orbit coupling. The plasma frequency is Drude's, unscreened. All electrons are taken to have one mean free path λ, which isn't calculated. Correlations that make electrons heavier are left out."], "values": {"plasma_frequency_eV": 3.08, "rms_fermi_velocity_1e5_m_per_s": 5.26, "resistivity_times_mean_free_path_1e-16_ohm_m2": 29.5, "lowest_plasma_frequency_eV": 2.22, "highest_plasma_frequency_eV": 4.31, "resistivity_times_mean_free_path_along_best_axis_1e-16_ohm_m2": 16.4, "resistivity_times_mean_free_path_along_worst_axis_1e-16_ohm_m2": 49.0}, "structure": {"cell": {"a": 4.053, "c": 7.232}, "sites": [["Ta", "2a", 0, 0, 0], ["Rh", "2c", 0, 0.5, 0.25], ["Ir", "2d", 0, 0.5, 0.75], ["Al", "2b", 0, 0, 0.5]], "relaxed_in": "r²SCAN", "starting_structure": "a calculated one from the Alexandria database"}, "ground_state": {"method": "r²SCAN", "program": "dft", "energy_above_hull_meV_per_atom": 65, "magnetic_order": "none"}, "notes_on_the_results": {"notes": ["The plasma frequency is 2.22 eV in the ab plane and 4.31 along c, with a root mean square of 3.08. On their own k-mesh, these sums have 0.19 states per eV and atom at the Fermi level.", "The resistivity times λ is 49.0 × 10⁻¹⁶ Ω m² in the ab plane and 16.4 along c, with a harmonic mean of 29.5."]}, "run_times": {"this_property": ["r²SCAN single point with band energies, 5 runs (4 atoms, 800 k-points): from 18 s (bands at 320 k-points) to 30 s (bands at 851 k-points) on 4 vCPUs (Intel Xeon), summing to 1.9 min.", "BoltzTraP2, band interpolation and Boltzmann transport, 3 runs (4 atoms, 4 bands): from 7 s (163 irreducible k-points) to 11 s (851 irreducible k-points) on 4 vCPUs, summing to 28 s.", "Together these used 9.5 vCPU-minutes."]}}